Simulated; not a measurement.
{"formula": "ScAsO3", "space_group": "R3m", "property": "band gap under pressure", "method": {"name": "r²SCAN, from cells of slightly less and more volume with the shape and atoms relaxed, at 0 K", "program": "our DFT code", "known_error": "In our tests of r²SCAN on nine mostly stiff crystals without moments, the gap's dE/d ln V was on average 1.0 eV from the measured one and its dE/dP 7 meV per GPa, though a soft crystal's error per GPa can be many times that."}, "notes": ["The remaining notes are on the crystal's structure and ground state.", "The gap in r²SCAN is typically 20 to 30% too narrow, by our tests."], "caution": "Some of these results are doubtful; see the notes after them.", "structure": {"cell": {"a": 5.748, "c": 7.619}, "sites": [["Sc", "3a", 0, 0, 0], ["As", "3a", 0, 0, 0.3626], ["O", "9b", 0.1857, 0.8143, 0.8915]], "relaxed_in": "r²SCAN", "starting_structure": "a calculated one, made by putting other elements into a structure from the Materials Project or the Crystallography Open Database and relaxing it with the learned potential PET-OMat"}, "values": {"gap_slope_with_pressure_meV_per_GPa": -11.7, "gap_slope_with_log_volume_eV": 0.99, "least_direct_gap_slope_with_log_volume_eV": -0.19, "hydrostatic_bulk_modulus_GPa": 84.6}, "ground_state": {"method": "r²SCAN", "program": "our DFT code", "energy_above_hull_meV_per_atom": 29, "band_gap_eV": 4.64, "magnetic_order": "none"}, "notes_on_the_results": {"notes": ["With 2% less and more volume (steps of 0.02 in ln V), and the shape and atoms relaxed, the pressure changes by +1.75 and −1.64 GPa, which is a bulk modulus of 84.6 GPa. Each 1% of volume changes a by 0.15% and c by 0.69%.", "The r²SCAN gap changes by −23 meV when squeezed and by +17 meV when stretched, so dE/d ln V is 0.99 eV and dE/dP is −11.7 meV per GPa.", "The least direct gap changes by +1 meV when squeezed and by −7 meV when stretched, so its dE/d ln V is −0.19 eV and its dE/dP is 2.3 meV per GPa. The two sides differ, so that slope is rough.", "A slope of under 1 eV in the volume is within the method's error, so even its sign is unsure.", "The remaining notes are on the crystal's structure and ground state.", "An estimate puts this formula's other structure higher. It rests on a stored DFT result in VASP's r²SCAN, shifted by a fit to the scale of our DFT code's r²SCAN. Only the shift depends on a structure that a learned potential relaxed."]}, "run_times": {"this_property": ["Our DFT code, r²SCAN relaxation in a fixed cell, 5 runs (5 atoms, 9×9×9 k-mesh): from 14 s (2 steps) to 25 s (4 steps) on 4 vCPUs (AMD EPYC), summing to 95 s.", "Our DFT code, r²SCAN single point with band energies, 3 runs (5 atoms, bands at 37 k-points): from 6 s (128 k-points) to 7 s (112 k-points) on 4 vCPUs (AMD EPYC), summing to 19 s.", "Together these used 7.6 vCPU-minutes."]}}